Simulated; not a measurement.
{"material": "Two layers of HfSe₂, antiparallel, with added electrons or holes", "series": ["Two layers of HfSe₂, antiparallel: the density of added electrons changes"], "method": "Plane-wave PAW DFT in VASP, for free-standing layers, in r²SCAN+rVV10, rev-vdW-DF2, rev-vdW-DF2 with spin–orbit coupling and LDA at 380 eV and 24×24 k-points. Each method's structures were relaxed with no field or carriers, and their atoms are held, so only the electrons respond. Electrons are added, or for a negative density taken away, with Fermi–Dirac fillings at 300 K and a truncated Coulomb interaction. So their field is the same on both sides, as between two distant, equal gates. A point is null where that field would pull the electrons out into the vacuum. Energies are the electrons' free energies. There is no magnetism, and spin–orbit coupling only where it's named, though it can decide which valleys the carriers fill. VASP's BRMIX warning comes at the first mixing, since the runs start from neutral atoms. At −3, −1, −0.3, +0.3, +1 and +3×10¹³ electrons/cm² the carriers can fill light pockets, so all but the energies are from 45×45 k-points. Each layer's type of structure is assumed, and it may never have been made in that form. The FFT grids are set by hand, so that compared runs share them, and VASP warns wherever one is under its accurate size.", "definitions": "A stacking's letters are its planes' sites from the bottom, with capitals for the anions and a space between layers. Two layers are parallel if the sites run the same way from the first plane of each to its second. In the eclipsed stacking the facing anions lie over each other, and the hollow ones are a third and two thirds of the cell's long diagonal from it. The bridge lies midway between the hollows. The second hollow is the first's mirror image, with the opposite steps. The potential's step is the electrostatic potential in the vacuum above less that below, and so is positive where the dipole points up. With carriers, each side's sloping potential is carried on to the plane midway between the outermost atoms. Each list runs over the stated points.", "known_errors": ["Against measurements, r²SCAN+rVV10's mean absolute error, as a share of their mean, is 38% for the steps of MoS₂'s and WSe₂'s bilayers with up to 5×10¹² carriers/cm² (Deb et al., arXiv:2206.12215; 9 values, mostly too high; 82% in changes between like cases, with 8 of 13 the right way; mark missed). The marks are our own, and were set beforehand. In rev-vdW-DF2 with spin–orbit coupling the error is 52%, with 13 of those changes the right way. Those devices had one gate, where this calculation has two, and their authors warn that the probe underestimates the step under a gate.", "With the atoms held, the lattice's own response is missing."], "added_electrons_1e13_per_cm2": [-3, -1, -0.3, 0, 0.3, 1, 3], "first hollow (AbC AcB)": {"potential's_step_mV": {"r²SCAN+rVV10": [26.4, 33.9, 47.0, 59.9, 41.0, 23.1, 11.6], "LDA": [61.5, 78.2, 97.9, 106.2, 91.0, 59.8, 32.5]}, "carriers'_share_on_each_layer_from_the_bottom": {"r²SCAN+rVV10": [[0.55, 0.45], [0.62, 0.38], [0.7, 0.3], null, [0.21, 0.79], [0.34, 0.66], [0.43, 0.57]], "LDA": [[0.6, 0.4], [0.71, 0.29], [0.77, 0.23], null, [0.09, 0.91], [0.19, 0.81], [0.35, 0.65]]}, "Fermi_level_over_the_carriers'_band_edge_meV": {"r²SCAN+rVV10": [-103.0, -36.0, 10.0, null, -56.0, -26.0, 7.0], "LDA": [-141.0, -54.0, -1.0, null, -49.0, -16.0, 17.0]}}, "energies_meV_per_cell": {"the bridge over the first hollow (AbC AcB)": {"r²SCAN+rVV10": [12.66, 12.9, 12.93, 12.94, 12.95, 12.92, 12.67], "LDA": [12.09, 12.29, 12.28, 12.29, 12.35, 12.39, 12.19]}}, "r²SCAN+rVV10_structure_of_the_first_hollow": {"cell_A": [[3.2462, -1.8742, 0.0], [3.2462, 1.8742, 0.0], [0.0, 0.0, 24.0]], "fractional_positions": {"Se": "0.0000 0.0000 0.3034; 0.6667 0.6667 0.4333; 0.0000 0.0000 0.5666; 0.3333 0.3333 0.6966", "Hf": "0.3333 0.3333 0.3684; 0.6667 0.6667 0.6316"}}, "run_times": ["r²SCAN+rVV10 relaxation in VASP, 3 runs (3 to 6 atoms): 133 to 241 s each on 8 vCPUs (AMD EPYC, Intel Xeon).", "r²SCAN+rVV10 relaxation in VASP (6 atoms): 307 s on 16 vCPUs (Intel Xeon).", "r²SCAN+rVV10 single point with carriers in VASP, 20 runs (6 atoms): 78 to 476 s each on 32 vCPUs (AMD EPYC, Intel Xeon).", "rev-vdW-DF2 relaxation in VASP, 3 runs (3 to 6 atoms): 160 to 260 s each on 8 vCPUs (AMD EPYC).", "rev-vdW-DF2 single point with carriers in VASP, 7 runs (6 atoms): 74 to 124 s each on 16 vCPUs (AMD EPYC, Intel Xeon).", "rev-vdW-DF2 single point with carriers in VASP, 13 runs (6 atoms): 77 to 1,126 s each on 32 vCPUs (AMD EPYC, Intel Xeon).", "rev-vdW-DF2 single point with carriers and spin–orbit coupling in VASP, 20 runs (6 atoms): 238 to 1,715 s each on 32 vCPUs (AMD EPYC, Intel Xeon).", "LDA relaxation in VASP, 3 runs (3 to 6 atoms): 43 to 339 s each on 8 vCPUs (AMD EPYC, Intel Xeon).", "LDA single point with carriers in VASP, 7 runs (6 atoms): 53 to 91 s each on 16 vCPUs (AMD EPYC).", "LDA single point with carriers in VASP, 13 runs (6 atoms): 69 to 197 s each on 32 vCPUs (AMD EPYC, Intel Xeon)."]}